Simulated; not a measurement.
{"formula": "CaMg2Sn3", "space_group": "Cmmm", "property": "relaxed structure and formation energy", "method": {"name": "r²SCAN", "program": "dft", "known_error": "On alloys and other crystals with few anions or none in our tests, it missed measured formation enthalpies by 0.05 eV per atom and volumes by 1.5% on average. Its competing phases and elements may have used any of our builds. Put on one zero, their energies agreed within 0.13 meV per atom in nine of ten, but about one magnetic run in fifty ended in another state."}, "notes": ["A learned potential took the relaxation's first steps, and DFT finished it. No distortion of lower symmetry was looked for, except any that an order of spins or orbitals brings, so the crystal may be unstable against one.", "The values with spin–orbit coupling rest on a further run, with no atom moved. All the others leave it out.", "The hull is built from a list of measured and predicted phases of these elements, in the same method. Most of those were relaxed by a learned potential and then loosely by DFT, which in a few left the potential's cell as it was.", "The states at the Fermi level are averaged over about 0.1 eV.", "A label such as Sn1 counts that element's sites, in the structure's order.", "The formation energy is relative to fcc Ca, hcp Mg and grey Sn.", "Our list of phases has no other structure of this formula, so none was compared.", "r²SCAN puts grey tin, the reference for Sn, about 0.1 eV per atom too far below white tin, the metal (against the real difference in Mehl et al., arXiv:2010.07168). So a metal's formation energy can be about 0.1 eV too high for each Sn atom, as our fit to measured intermetallics also finds, with a wide scatter. That changes its energy above the hull only where elemental Sn is a competing phase."], "structure": {"cell": {"a": 4.764, "b": 14.11, "c": 4.407}, "sites": [["Ca", "2a", 0, 0, 0], ["Mg", "4i", 0, 0.3273, 0], ["Sn", "2c", 0.5, 0, 0.5], ["Sn", "4j", 0, 0.1702, 0.5]], "relaxed_in": "r²SCAN", "before_relaxation": {"source": "a calculated one from the Alexandria database", "space_group": "Cmmm", "cell": {"a": 4.76, "b": 14.483, "c": 4.38}, "sites": [["Ca", "2a", 0, 0, 0], ["Mg", "4i", 0, 0.3286, 0], ["Sn", "2c", 0.5, 0, 0.5], ["Sn", "4j", 0, 0.1704, 0.5]]}}, "values": {"formation_energy_eV_per_atom": -0.3, "energy_above_hull_meV_per_atom": 104, "cohesive_energy_eV_per_atom": 2.85, "band_gap_eV": 0.0, "states_at_fermi_level_per_eV_per_atom": 0.37, "unenhanced_sommerfeld_coefficient_mJ_per_K2_per_mol_of_atoms": 0.88, "density_g_per_cm3": 4.99, "volume_Å3_per_atom": 24.69, "magnetic_order": "none", "formation_energy_with_spin_orbit_eV_per_atom": -0.299, "band_gap_with_spin_orbit_eV": 0.0, "states_at_fermi_level_with_spin_orbit_per_eV_per_atom": 0.37, "dimensions_of_bonding": 3, "is_polar": false, "nearest_neighbours_Å": {"Mg–Sn": 3.13, "Ca–Sn": 3.24}, "neighbours": {"Ca": "8 Sn (4 at 3.24 and 4 at 3.26 Å) and 4 Mg at 3.41 Å", "Mg": "8 Sn (2 at 3.13, 4 at 3.25 and 2 at 3.29 Å), 2 Mg at 3.23 Å and 2 Ca at 3.41 Å", "Sn1": "4 Ca at 3.24 Å, 4 Mg at 3.29 Å and 4 Sn at 3.38 Å [cuboctahedron]", "Sn2": "6 Mg (2 at 3.13 and 4 at 3.25 Å), 2 Ca at 3.26 Å and 4 Sn (2 at 3.28 and 2 at 3.38 Å) [cuboctahedron]"}, "lowest_mixture_of_other_formulas": [{"formula": "CaSn2", "space_group": "R-3m", "share_of_atoms": 0.5, "formation_energy_eV_per_atom": -0.548, "structure_is_by_analogy": true}, {"formula": "Mg2Sn", "space_group": "Fm-3m", "share_of_atoms": 0.5, "formation_energy_eV_per_atom": -0.26, "structure_is_from": "the Materials Project"}], "energy_above_that_mixture_meV_per_atom": 104}, "notes_on_the_results": {"notes": ["No moments survive from a start with parallel spins."]}, "run_times": {"relaxation_and_ground_state": ["The learned potential PET-MAD, first guess at the structure, which DFT may not use (6 atoms): 15 s on 4 vCPUs (AMD EPYC).", "r²SCAN single point, 4 runs (6 atoms): from 7 s (224 k-points, light settings) to 15 s (576 k-points) on 4 vCPUs (AMD EPYC), summing to 43 s.", "r²SCAN relaxation (6 atoms, 280 k-points, 5 steps): 17 s on 4 vCPUs (AMD EPYC).", "r²SCAN relaxation (6 atoms, 576 k-points, 5 steps): 13 s on 16 vCPUs (AMD EPYC).", "r²SCAN single point with band energies (6 atoms, 288 k-points, bands at 261 k-points): 8 s on 16 vCPUs (AMD EPYC).", "r²SCAN single point with density of states (6 atoms, 144 k-points, 1,152-point k-mesh for the density of states): 11 s on 4 vCPUs (AMD EPYC).", "r²SCAN+SOC single point with density of states (6 atoms, 144 k-points, 1,152-point k-mesh for the density of states): 17 s on 16 vCPUs (AMD EPYC).", "Together these used 16 vCPU-minutes."]}}